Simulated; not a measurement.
{"formula": "Cu2ZrTe2S", "space_group": "C2/m", "property": "surface energy and band edges", "of": {"face": "(4 0 -1)", "termination": "Te, with half a plane of Cu at 0.27 Å and Te at 1.19 Å beneath it as cut"}, "method": {"name": "r²SCAN on a slab, with HSE06 for the band edges that are marked so", "program": "dft", "known_error": "In our tests on ten faces, ionisation energies were on average 0.4 eV off in HSE06 and 0.8 in r²SCAN, and up to 1.1 and 1.7 too low (MgO), and seven faces' affinities 0.3 and 0.4 eV off on average, and up to 0.9 and 1.2; the surface energy is untested."}, "notes": ["The cut isn't flat, but goes round some atoms.", "The slab is bare and stoichiometric. A learned potential (PET-OMat) chose its cut and starting positions, from which r²SCAN relaxed it, with its middle held. A reconstruction may have been missed.", "The values leave out spin–orbit coupling.", "The remaining notes are on the crystal's structure and ground state.", "r²SCAN puts Cu's and Ag's filled d levels too high, so such a compound's gap is typically 0.6 to 1.1 eV too narrow, and can close."], "structure": {"cell": {"a": 19.664, "b": 4.011, "c": 7.251, "beta": 98.59}, "sites": [["Cu", "4i", 0.0419, 0, 0.1623], ["Cu", "4i", 0.2868, 0, 0.5774], ["Zr", "4i", 0.3614, 0, 0.9519], ["Te", "4i", 0.25, 0, 0.2182], ["Te", "4i", 0.4204, 0, 0.625], ["S", "4i", 0.0811, 0, 0.8781]], "relaxed_in": "r²SCAN", "starting_structure": "a calculated one from the Open Quantum Materials Database", "slab": {"atoms": 60, "thickness_A": 21.7, "surface_cell": {"a": 4.01, "b": 16.38, "gamma": 83.0}}}, "values": {"surface_energy_J_per_m2": 0.24, "ionisation_energy_eV": 4.54, "electron_affinity_eV": 4.16, "ionisation_energy_hse06_eV": 4.84, "electron_affinity_hse06_eV": 4.04, "gap_at_face_eV": 0.38, "tensile_surface_stress_averaged_over_directions_N_per_m": 0.1, "outer_atoms_move_out_from_slab_middle_A": {"Te": 0.07}}, "ground_state": {"method": "r²SCAN", "program": "dft", "energy_above_hull_meV_per_atom": 9, "magnetic_order": "none"}, "notes_on_the_results": {"notes": ["The cut breaks 3.1 Cu–S (2.39 Å) and 3.1 Zr–Te (3.13 Å) bonds per nm², besides 1.5 Cu–Cu (2.66 Å) contacts, for the two new faces together."]}, "run_times": {"this_property": ["The learned potential PET-OMat, first guess at the structure, which DFT may not use (12 atoms): 11 s on 4 vCPUs (AMD EPYC).", "The learned potential PET-OMat, screening and relaxations of candidate slabs, 3 runs (at most 128 atoms): from 43 s (1 face) to 3.5 min (14 faces) on 16 vCPUs (AMD EPYC), summing to 5.3 min.", "r²SCAN relaxation in a fixed cell, 6 runs (cell with vacuum): from 27 s (24 atoms, 12 k-points, 4 steps) to 2.9 min (60 atoms, 12 k-points, 6 steps) on 16 vCPUs, summing to 6.0 min.", "r²SCAN single point, 6 runs (cell with vacuum): from 26 s (24 atoms, 21 k-points) to 1.7 min (60 atoms, 14 k-points) on 16 vCPUs (Intel Xeon), summing to 4.8 min.", "r²SCAN single point, 6 runs: from 44 s (12 atoms, 126 k-points) to 76 s (36 atoms, 4 k-points, cell with vacuum) on 4 vCPUs (Intel Xeon), summing to 5.8 min.", "r²SCAN single point with band energies, 3 runs (cell with vacuum): from 82 s (36 atoms, 21 k-points, bands at 24 k-points) to 5.2 min (60 atoms, 14 k-points, bands at 24 k-points) on 16 vCPUs (Intel Xeon), summing to 8.2 min.", "r²SCAN single point with band energies, 2 runs (12 atoms, bands at 1 k-point): 21 s (64 k-points) and 30 s (80 k-points) on 4 vCPUs (Intel Xeon).", "HSE06 single point with band energies (12 atoms, 64 k-points, bands at 5 k-points): 64 s on 16 vCPUs (Intel Xeon).", "HSE06 single point (12 atoms, 64 k-points): 3.9 min on 16 vCPUs (AMD EPYC).", "HSE06 single point, 3 runs (cell with vacuum): from 72 s (24 atoms, 12 k-points) to 2.8 min (24 atoms, 8 k-points) on 16 vCPUs (Intel Xeon), summing to 6.8 min.", "Together these used 10 vCPU-hours.", "These runs were for 3 cuts of its faces together."]}}